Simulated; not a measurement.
{"formula": "Y3Mn2Ni7", "space_group": "R-3m", "property": "altermagnetism and spin splitting", "method": {"name": "r²SCAN", "program": "dft", "known_error": "Its classing of a given order agreed with a second analysis for all 137 antiferromagnets in our tests, so it is as sure as the calculated order and structure."}, "notes": ["The remaining notes are on the crystal's structure and ground state.", "r²SCAN can give a metal moments that are too large, or that the real one lacks, and can choose the wrong order."], "structure": {"cell": {"a": 5.076, "c": 24.044}, "sites": [["Y", "3a", 0, 0, 0], ["Y", "6c", 0, 0, 0.1391], ["Mn", "6c", 0, 0, 0.3327], ["Ni", "3b", 0, 0, 0.5], ["Ni", "18h", 0.1657, 0.8343, 0.4159]], "relaxed_in": "r²SCAN", "starting_structure": "a calculated one from the Alexandria database"}, "values": {"is_altermagnet": false, "largest_spin_moment_within_a_sphere_μB": 3.49}, "ground_state": {"method": "r²SCAN", "program": "dft", "energy_above_hull_meV_per_atom": 0, "magnetic_order": "antiferromagnetic"}, "notes_on_the_results": {"notes": ["In the calculated order, spins are parallel out to 7.75 Å, and opposed in all of the Mn–Mn pairs at 8.04 Å and in all at 8.51 Å. The real crystal's pattern can be another.", "It isn't an altermagnet, since a translation takes one spin's atoms to the other's, which makes the two spins' bands the same at every k-point. None of the orders that were searched is one."]}}